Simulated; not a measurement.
{"material": "amorphous Si₂N₂O", "defect": "O vacancy", "method": "These results are calculated by density functional theory, in the hybrid HSE06 unless a key names another functional. The film is modelled by 6 periodic cells, with no surface, which were chosen from 32 for a low energy, a wide gap and few dangling bonds. First the learned potential PET-MAD-S 1.6 quenched 1 from the melt at about 60 K/ps, with springs to keep hot anions from pairing; learned NEP potentials quenched 5 from the melt at about 4 K/ps and a chosen density, with springs against gas molecules, and the learned PET-MAD-S 1.6 annealed those. r²SCAN then aged each by keeping whichever of over 100 local disturbances lowered it, and r²SCAN+rVV10 relaxed it to zero stress. Plain r²SCAN then relaxed its atoms once more. Each site is a random O atom of a cell. The film only relaxes about the defect, and isn't melted or annealed with it. The search can move the defect by a bond or more, and to another place at each charge. Our plane-wave PAW DFT code relaxed each charge at fixed volume and spin, first in r²SCAN (500 eV) from distorted starts and from the neighbouring charges' structures, and then in HSE06 (450 eV) from the best of those, at the k-point (¼, ¼, ¼), with Γ too for the band edges. Spin–orbit coupling and zero-point motion are left out. Charged cells have Kumagai and Oba's correction, and vertical levels that of Gake et al., both in our own code, with the film's dielectric constants from perturbation theory in r²SCAN, at Γ in one to three of its cells.", "known_error": "In our tests, mostly on vacancies, H and main-group guests in oxides and nitrides, a site's thermodynamic level in HSE06 moved by 0.05 eV in VASP at the same structures (root mean square), by 0.2 in a cell four times as large, and by 0.2 with 60% more starts, which moved a mean of six sites by 0.1. Most hardly moved, and a few by 1 eV or more. Those starts moved HSE06's vertical levels by 0.4 eV, and formation energies in both HSE06 and r²SCAN by 0.2, apart from two sites in Si₃N₄. Where we compared them, HSE06's gaps of such cells lay from about 1.5 eV under measured ones (SiO₂ and AlN) to about 1 over (Nb₂O₅), so whether a level near an edge is in a real film's gap isn't settled.", "check_against_measurements": "We found no measured level of an identified defect in an amorphous nitride. In HSE06, eleven vertical levels in amorphous oxides were 0.9 eV from measured absorption, photoemission and detrapping energies (root mean square), which misses our bar of 0.6, though an absorption also has the attraction that these leave out. The error in a change was 1.2 eV, against 2.1 for predicting none. HSE06's thermodynamic levels in two silicate glasses failed against redox potentials in melts: under 80% of pairs were in order, and changes were worse than predicting none. A melt compensates each charge and these cells don't, and the errors follow the defect's charge, by about 1 eV for each unit.", "definitions": "A level is the Fermi level at which two relaxed charges are equal in energy, whatever barrier lies between them. A vertical level keeps the atoms of its first charge, and has no attraction between electron and hole. Each method's edges are its own highest filled and lowest empty levels of the same cell with nothing added. They can be tail states, and they and the film's own traps can lie on the miscoordinated atoms that a fast quench leaves. U is the level at which a charge gains an electron less that at which it loses one. It is given only at sites where every carrier is on or beside the defect, so its mean needn't be the difference of the mean levels. A carrier counts as spread if under about half of it lies in a sphere of 15 atoms' volume. So small a cell can't hold a shallow, hydrogen-like state. A state with no unpaired electron is spin-restricted. Each method has its own state of each charge, which is the lowest that it found, except that one with a spread carrier has to be 0.7 eV lower to count, and one with a carrier trapped elsewhere 0.5 eV. Charges that weren't tried can be lower, as the film itself can trap further carriers. A bond is any contact within 0.45 Å of the covalent radii's sum that no third atom bridges at over 80°. Formation energies have the Fermi level at the method's own valence edge, and exchange atoms with O₂ molecules. They leave out what the glass itself gained, where undoing the defect shows a gain. That as first relaxed is of the vacancy where it was made, with no search. An atom's spin or share is that in its Voronoi cell.", "charges_tried": ["+2", "+1", "0", "−1", "−2"], "site": "11 of 12", "place_angstrom": [7.69, 2.3, 9.94], "bonds_of_the_O_that_was_there_in_r2scan": "Si at 1.62, Si at 1.66 Å", "the_host_cells_atoms_by_number_of_bonds_in_r2scan": {"N": {"2": 1, "3": 41, "4": 2}, "O": {"2": 22}, "Si": {"4": 43, "5": 1}}, "structure_before_relaxing_made_from_the_r2scan_host": {"lattice_angstrom": [[11.337, 0.254, -0.166], [0.25, 10.984, -0.148], [-0.163, -0.148, 10.613]], "positions_angstrom": {"N1": [8.77, 9.13, 2.86], "N2": [8.17, 6.69, 4.06], "N3": [2.21, 6.44, 2.21], "N4": [10.74, 3.15, 1.56], "N5": [10.92, 9.67, 0.27], "N6": [0.51, 2.91, 10.1], "N7": [9.17, 7.46, 9.51], "N8": [11.46, 5.09, 3.51], "N9": [9.17, 4.62, 10.14], "N10": [5.64, 9.97, 2.73], "N11": [2.77, 4.83, 10.33], "N12": [8.68, 7.69, 6.68], "N13": [3.48, 1.18, 2.65], "N14": [6.34, 8.63, 5.38], "N15": [10.79, 10.63, 2.88], "N16": [7.32, 0.22, 6.13], "N17": [9.13, 4.55, 5.44], "N18": [8.39, 0.29, 0.86], "N19": [7.36, 4.24, 8.06], "N20": [2.13, 9.41, 2.17], "N21": [6.39, 2.25, 1.66], "N22": [6.63, 4.73, 0.22], "N23": [3.69, 10.61, 0.24], "N24": [2.83, 3.4, 8.26], "N25": [6.66, 5.74, 5.85], "N26": [4.66, 9.15, 8.93], "N27": [-0.02, 8.02, 7.86], "N28": [7.24, 9.33, 8.19], "N29": [7.6, 2.59, 5.81], "N30": [10.2, 1.32, 5.37], "N31": [10.31, 1.21, 9.96], "N32": [4.44, 4.2, 2.03], "N33": [9.78, 2.94, 7.61], "N34": [3.45, 2.3, 0.21], "N35": [5.73, 0.41, 10.11], "N36": [-0.3, 5.66, 1.09], "N37": [4.19, 8.08, 0.94], "N38": [4.15, 10.43, 4.59], "N39": [1.0, 0.55, 1.45], "N40": [5.65, 1.64, 4.31], "N41": [7.08, 4.03, 3.27], "N42": [8.21, 1.09, 3.54], "N43": [3.41, 0.74, 8.56], "N44": [2.04, 3.66, 2.07], "O45": [8.64, 6.83, 1.38], "O46": [0.62, 1.98, 3.82], "O47": [2.84, 9.79, 6.75], "O48": [6.75, 6.8, 8.35], "O49": [4.02, 7.91, 3.65], "O50": [6.67, 9.06, 0.22], "O51": [5.06, 2.29, 6.97], "O52": [0.52, 1.46, 7.72], "O53": [2.27, 8.54, 9.3], "O54": [2.73, 1.44, 6.12], "O55": [5.36, 10.58, 6.89], "O56": [0.43, 7.13, 10.02], "O57": [11.25, 7.84, 2.88], "O58": [0.29, 3.57, 5.98], "O59": [11.05, 6.5, 5.73], "O60": [10.46, 8.98, 5.14], "O61": [1.41, 10.69, 4.75], "O62": [4.72, 5.31, 7.98], "O63": [9.66, 9.9, 8.8], "O64": [2.25, 6.2, 8.05], "O65": [6.42, 7.59, 2.35], "Si66": [3.5, 2.73, 1.89], "Si67": [10.39, 7.86, 6.36], "Si68": [8.01, 7.57, 2.63], "Si69": [0.58, 3.35, 2.93], "Si70": [7.11, 1.43, 0.35], "Si71": [10.76, 5.04, 5.11], "Si72": [2.3, 3.22, 9.9], "Si73": [8.93, 10.81, 2.35], "Si74": [6.29, 5.47, 7.53], "Si75": [9.74, 10.73, 10.17], "Si76": [7.59, 3.95, 9.79], "Si77": [2.58, -0.01, 1.77], "Si78": [4.69, 0.44, 3.59], "Si79": [3.08, 7.94, 2.29], "Si80": [6.16, 4.05, 1.64], "Si81": [10.33, 8.99, 3.55], "Si82": [6.17, 1.63, 5.98], "Si83": [8.44, 3.68, 6.85], "Si84": [0.15, 1.75, 0.7], "Si85": [1.32, 7.36, 8.69], "Si86": [10.75, 4.36, 0.34], "Si87": [8.49, 1.17, 5.27], "Si88": [0.49, 6.15, 2.53], "Si89": [9.52, 6.41, 0.11], "Si90": [6.78, 9.85, 6.6], "Si91": [10.94, 2.48, 6.42], "Si92": [6.19, 9.74, 9.46], "Si93": [2.82, 10.85, 5.51], "Si94": [10.83, 2.22, 8.73], "Si95": [7.42, 7.27, 5.51], "Si96": [6.92, 2.29, 3.3], "Si97": [4.01, 0.77, 10.15], "Si98": [7.69, 5.04, 4.53], "Si99": [-0.05, 0.58, 4.32], "Si100": [3.54, 8.89, 10.19], "Si101": [3.5, 2.04, 7.45], "Si102": [8.02, 7.8, 8.29], "Si103": [5.09, 9.05, 4.19], "Si104": [0.59, 9.96, 1.65], "Si105": [10.56, 8.5, 9.36], "Si106": [3.0, 5.06, 1.48], "Si107": [4.04, 10.19, 7.76], "Si108": [3.27, 5.05, 8.63], "Si109": [5.71, 8.76, 1.49]}}, "gap_in_hse06_ev": 4.71, "gap_in_r2scan_ev": 3.81, "levels": [{"charges": "+2/+1", "above_valence_edge_in_hse06_ev": 1.05, "below_conduction_edge_in_hse06_ev": 3.66, "above_valence_edge_in_r2scan_ev": 0.33}, {"charges": "+1/0", "above_valence_edge_in_hse06_ev": 0.75, "below_conduction_edge_in_hse06_ev": 3.96, "above_valence_edge_in_r2scan_ev": 0.23}, {"charges": "0/−1", "above_valence_edge_in_hse06_ev": 3.88, "below_conduction_edge_in_hse06_ev": 0.84, "above_valence_edge_in_r2scan_ev": 3.19, "notes_on_hse06": ["Here a carrier lies mainly on the film's atoms beyond the defect's first neighbours at charge −1, in a trap that the film has anyway or that the defect made, or the defect has moved."]}, {"charges": "−1/−2", "above_valence_edge_in_hse06_ev": 3.93, "below_conduction_edge_in_hse06_ev": 0.78, "above_valence_edge_in_r2scan_ev": 3.36, "notes_on_hse06": ["Here a carrier lies mainly on the film's atoms beyond the defect's first neighbours at charge −1 and −2, in a trap that the film has anyway or that the defect made, or the defect has moved."]}, {"charges": "+2/0", "above_valence_edge_in_hse06_ev": 0.9, "below_conduction_edge_in_hse06_ev": 3.81, "above_valence_edge_in_r2scan_ev": 0.28}], "vertical_levels": [{"from_charge": "+2", "to_charge": "+1", "above_valence_edge_in_hse06_ev": 3.06, "below_conduction_edge_in_hse06_ev": 1.65}, {"from_charge": "+1", "to_charge": "+2", "above_valence_edge_in_hse06_ev": -0.82, "below_conduction_edge_in_hse06_ev": 5.53, "notes_on_hse06": ["Here it lies within the valence band."]}, {"from_charge": "+1", "to_charge": "0", "above_valence_edge_in_hse06_ev": 2.27, "below_conduction_edge_in_hse06_ev": 2.44}, {"from_charge": "0", "to_charge": "+1", "above_valence_edge_in_hse06_ev": -0.3, "below_conduction_edge_in_hse06_ev": 5.01, "notes_on_hse06": ["Here it lies within the valence band."]}], "u_by_charge_in_hse06_ev": {"+1": -0.3}, "neutral_formation_energy_as_first_relaxed_in_hse06_ev": 5.69, "neutral_formation_energy_as_first_relaxed_in_r2scan_ev": 5.85, "states_in_hse06": [{"charge": "+2", "unpaired_electrons": 0, "lowest_of_the_charges_tried_at_fermi_levels": "below 0.90 eV", "formation_energy_in_hse06_ev": 3.88, "formation_energy_in_r2scan_ev": 5.29, "correction_included_in_hse06_ev": 0.88, "unpaired_electrons_tried_in_either_method": [0], "starts": {"HSE06": 1, "r²SCAN": 9}, "largest_force_ev_per_angstrom": 0.012, "relaxed_positions_of_atoms_that_moved_over_0.15_angstrom": {"N21": [6.34, 2.12, 1.83], "N22": [6.72, 4.3, 0.2], "N31": [10.16, 1.31, 10.02], "O48": [6.83, 6.67, 8.43], "Si70": [6.88, 1.06, 0.71], "Si76": [7.67, 4.31, 9.68], "Si80": [6.16, 3.91, 1.71], "Si89": [9.63, 6.51, 0.13], "Si96": [6.95, 2.26, 3.48]}}, {"charge": "+1", "unpaired_electrons": 1, "carriers": "on or beside the defect", "formation_energy_in_hse06_ev": 4.94, "formation_energy_in_r2scan_ev": 5.62, "correction_included_in_hse06_ev": 0.21, "atoms_with_most_spin": [{"atom": "Si70", "spin": 0.4, "from_where_the_vacancy_was_made_angstrom": 1.7, "bonds": "N at 1.69, N at 1.71, N at 1.77 Å"}, {"atom": "N22", "spin": 0.2, "from_where_the_vacancy_was_made_angstrom": 2.6, "bonds": "Si at 1.62, Si at 1.66 Å"}, {"atom": "Si76", "spin": 0.14, "from_where_the_vacancy_was_made_angstrom": 1.7, "bonds": "N at 1.62, N at 1.72, N at 1.74 Å"}], "unpaired_electrons_tried_in_either_method": [1], "starts": {"HSE06": 1, "r²SCAN": 13}, "largest_force_ev_per_angstrom": 0.012, "relaxed_positions_of_atoms_that_moved_over_0.15_angstrom": {"N22": [6.62, 4.54, 0.22]}}, {"charge": "0", "unpaired_electrons": 0, "carriers": "on or beside the defect", "lowest_of_the_charges_tried_at_fermi_levels": "above 0.90 eV and below 3.88 eV", "formation_energy_in_hse06_ev": 5.69, "formation_energy_in_r2scan_ev": 5.85, "shortest_new_or_shortened_unbridged_contacts_between_the_films_cations": ["Si70–Si76 at 2.59 Å"], "unpaired_electrons_tried_in_either_method": [0, 2], "starts": {"HSE06": 1, "r²SCAN": 22}, "largest_force_ev_per_angstrom": 0.051, "relaxed_positions_of_atoms_that_moved_over_0.15_angstrom": {"Si70": [7.18, 1.63, 0.27], "Si76": [7.56, 3.8, 9.87]}}, {"charge": "−1", "unpaired_electrons": 1, "carriers": "some trapped elsewhere in the film", "lowest_of_the_charges_tried_at_fermi_levels": "above 3.88 eV and below 3.93 eV", "formation_energy_in_hse06_ev": 9.57, "formation_energy_in_r2scan_ev": 9.04, "correction_included_in_hse06_ev": 0.3, "shortest_new_or_shortened_unbridged_contacts_between_the_films_cations": ["Si70–Si76 at 2.56 Å"], "atoms_with_most_spin": [{"atom": "Si73", "spin": 0.56, "from_where_the_vacancy_was_made_angstrom": 4.1, "bonds": "N at 1.77, N at 1.79, N at 1.80 Å"}], "other_minima": [{"uncorrected_energy_over_this_in_hse06_ev": 0.57, "unpaired_electrons": 1, "carriers": "on or beside the defect"}], "unpaired_electrons_tried_in_either_method": [1], "starts": {"HSE06": 4, "r²SCAN": 21}, "largest_force_ev_per_angstrom": 0.035, "relaxed_positions_of_atoms_that_moved_over_0.15_angstrom": {"N15": [10.99, 10.57, 2.92], "N18": [8.38, 0.41, 0.74], "O61": [1.41, 10.75, 4.9], "Si70": [7.18, 1.65, 0.22], "Si73": [8.2, 10.76, 2.21], "Si76": [7.55, 3.81, 9.87]}}, {"charge": "−2", "unpaired_electrons": 0, "carriers": "some trapped elsewhere in the film", "lowest_of_the_charges_tried_at_fermi_levels": "above 3.93 eV", "formation_energy_in_hse06_ev": 13.5, "formation_energy_in_r2scan_ev": 12.41, "correction_included_in_hse06_ev": 1.08, "shortest_new_or_shortened_unbridged_contacts_between_the_films_cations": ["Si70–Si76 at 2.59 Å"], "trapped_pairs": [{"what": "a pair of electrons", "mainly_on": [{"atom": "Si87", "share": 0.36, "from_where_the_vacancy_was_made_angstrom": 5.4, "bonds": "N at 1.78, N at 1.80, N at 1.83 Å"}, {"atom": "N1", "share": 0.12, "from_where_the_vacancy_was_made_angstrom": 5.6, "bonds": "Si at 1.75, Si at 1.76, Si at 1.76 Å"}, {"atom": "Si81", "share": 0.11, "from_where_the_vacancy_was_made_angstrom": 6.5, "bonds": "O at 1.61, N at 1.76, O at 1.80, N at 1.86 Å"}]}], "other_minima": [{"uncorrected_energy_over_this_in_hse06_ev": 0.66, "unpaired_electrons": 0, "carriers": "on or beside the defect"}], "unpaired_electrons_tried_in_either_method": [0], "starts": {"HSE06": 2, "r²SCAN": 33}, "largest_force_ev_per_angstrom": 0.023, "relaxed_positions_of_atoms_that_moved_over_0.15_angstrom": {"N1": [8.76, 9.06, 2.67], "N16": [7.31, 0.39, 6.14], "N29": [7.33, 3.06, 5.67], "N33": [9.69, 2.83, 7.58], "N42": [8.14, 0.97, 3.46], "O45": [8.53, 6.68, 1.36], "O59": [11.15, 6.34, 5.95], "O60": [10.75, 8.72, 5.15], "Si70": [7.18, 1.62, 0.23], "Si73": [8.88, 10.76, 2.21], "Si76": [7.55, 3.81, 9.87], "Si81": [10.16, 9.17, 3.72], "Si82": [6.23, 1.82, 5.87], "Si87": [8.68, 0.25, 5.02], "Si91": [10.82, 2.39, 6.35], "Si98": [7.58, 4.8, 4.7]}}]}